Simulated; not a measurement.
{"material": "amorphous Y₀.₉Al₀.₁O₁.₅ on GaN", "family": "amorphous insulators on GaN and silicon carbide", "design": {"channel": "GaN", "host": "Y", "guest": "Al", "share": 0.1, "nitrogen": 0}, "what": "one periodic stack of amorphous Y₀.₉Al₀.₁O₁.₅ and GaN(0001), with two interfaces", "formula": "Al4Ga120Y38H18N120O72", "method": "Quenched from the melt with the learned potential PET-MAD, and partly relaxed in r²SCAN with the channel's inner planes held. The barriers use this stack's line-up, HSE06 edges for the channel, and dielectric-dependent PBE0 edges for the vibrating glass. The channel is two mirrored halves, whose backs are capped with hydrogen and face each other across a gap.", "check_against_measurements": {"summary": "Barriers for holes were compared with 18 photoemission values from three groups, mostly of simple oxides on GaN. A change of insulator within one group's values was 0.63 eV off, against 1.03 eV for predicting no change, but among the metal oxides alone it was hardly better than predicting no change. Barriers for electrons failed the same check (1.6 eV off, no better than no change), and oxynitrides, the interface's own dipole and the other properties are unchecked.", "properties": {"barrier for holes": {"bar": "missed, with an error in a change of 0.63 eV, where 0.5 was allowed and predicting no change gives 1.03", "least_change_taken_as_resolved": "0.65 eV"}}, "failed": {"barrier for electrons": "an error in a change of 1.63 eV, against a bar of 0.50 and 1.60 for predicting no change"}}, "known_limit": "Against 12 measured cases on GaN and SiC, ten of this method's conduction edges were within about 0.8 eV, as often high as low. MgO's was about 3 eV too low, and that of an oxide of Al and Ti 1.5 eV too high. So a change in the barrier for electrons between insulators was no better than predicting none.", "caveats": ["By our own rule, a cell is partly crystallised if its cations' strongest Bragg peak is over half a perfect crystal's. Glassy ones have 0.15 to 0.4 of it, and some lie between.", "The hybrid's gaps of these glasses can miss those of real films by about 2 eV either way. Silica's is 9.9 eV against a measured 8.9 (Afanas'ev and Stesmans, 2000), and MgO's barriers on GaN are 2.3 eV for holes and 0.1 for electrons, against a measured 1.2 and 2.8 (Supardan and colleagues, 2019)."], "quench_ps": 13.8, "partly_crystallised": false, "strongest_bragg_peak_of_the_cations": 0.285, "barriers_ev": {"electrons": 1.922, "holes": 0.766}, "r2scan_gap_at_one_k_point_ev": 1.905, "largest_force_left_ev_angstrom": 0.136, "structure_from_learned_potential": {"lattice_angstrom": [[9.567, 5.524, 0.0], [-9.567, 5.524, 0.0], [0.0, 0.0, 48.184]], "sites_fractional": [["Ga", 0.0026, 0.5052, 0.5818], ["Ga", 0.1657, 0.8319, 0.5812], ["Ga", 0.0111, 0.0105, 0.5839], ["Ga", 0.1658, 0.3402, 0.5821], ["Ga", 0.3347, 0.6711, 0.5816], ["Ga", 0.3389, 0.1627, 0.5813], ["Ga", 0.4966, 0.4957, 0.5841], ["Ga", 0.6721, 0.8348, 0.5833], ["Ga", 0.5041, 0.0001, 0.5808], ["Ga", 0.6698, 0.3317, 0.5843], ["Ga", 0.8357, 0.6703, 0.5827], ["Ga", 0.835, 0.166, 0.5805], ["N", 0.1673, 0.6673, 0.568], ["N", 0.3349, 0.9973, 0.5678], ["N", 0.1753, 0.1755, 0.5698], ["N", 0.3344, 0.5023, 0.5692], ["N", 0.5063, 0.8346, 0.5688], ["N", 0.5039, 0.3336, 0.5701], ["N", 0.6645, 0.6632, 0.5702], ["N", 0.8389, 0.0001, 0.5694], ["N", 0.6691, 0.1678, 0.5683], ["N", 0.8341, 0.502, 0.5697], ["N", 0.0016, 0.8385, 0.5693], ["N", 0.0003, 0.3369, 0.5684], ["Ga", 0.1666, 0.6665, 0.5279], ["Ga", 0.3334, 0.9995, 0.5278], ["Ga", 0.1675, 0.1677, 0.5287], ["Ga", 0.3339, 0.5002, 0.5286], ["Ga", 0.5013, 0.8336, 0.5284], ["Ga", 0.5011, 0.3339, 0.529], ["Ga", 0.666, 0.6659, 0.5291], ["Ga", 0.834, 0.9993, 0.5287], ["Ga", 0.6669, 0.1674, 0.5282], ["Ga", 0.833, 0.5, 0.5289], ["Ga", 0.9999, 0.8342, 0.5287], ["Ga", 0.0003, 0.3341, 0.5281], ["N", 0.0, 0.5, 0.5151], ["N", 0.1667, 0.8333, 0.5151], ["N", 0.0, 0.0, 0.5151], ["N", 0.1667, 0.3333, 0.5151], ["N", 0.3333, 0.6667, 0.5151], ["N", 0.3333, 0.1667, 0.5151], ["N", 0.5, 0.5, 0.5151], ["N", 0.6667, 0.8333, 0.5151], ["N", 0.5, 0.0, 0.5151], ["N", 0.6667, 0.3333, 0.5151], ["N", 0.8333, 0.6667, 0.5151], ["N", 0.8333, 0.1667, 0.5151], ["Ga", 0.0, 0.5, 0.4745], ["Ga", 0.1667, 0.8333, 0.4745], ["Ga", 0.0, 0.0, 0.4745], ["Ga", 0.1667, 0.3333, 0.4745], ["Ga", 0.3333, 0.6667, 0.4745], ["Ga", 0.3333, 0.1667, 0.4745], ["Ga", 0.5, 0.5, 0.4745], ["Ga", 0.6667, 0.8333, 0.4745], ["Ga", 0.5, 0.0, 0.4745], ["Ga", 0.6667, 0.3333, 0.4745], ["Ga", 0.8333, 0.6667, 0.4745], ["Ga", 0.8333, 0.1667, 0.4745], ["N", 0.1667, 0.6667, 0.4612], ["N", 0.3333, 1.0, 0.4612], ["N", 0.1667, 0.1667, 0.4612], ["N", 0.3333, 0.5, 0.4612], ["N", 0.5, 0.8333, 0.4612], ["N", 0.5, 0.3333, 0.4612], ["N", 0.6667, 0.6667, 0.4612], ["N", 0.8333, 1.0, 0.4612], ["N", 0.6667, 0.1667, 0.4612], ["N", 0.8333, 0.5, 0.4612], ["N", 0.0, 0.8333, 0.4612], ["N", 1.0, 0.3333, 0.4612], ["Ga", 0.1667, 0.6667, 0.4206], ["Ga", 0.3333, 1.0, 0.4206], ["Ga", 0.1667, 0.1667, 0.4206], ["Ga", 0.3333, 0.5, 0.4206], ["Ga", 0.5, 0.8333, 0.4206], ["Ga", 0.5, 0.3333, 0.4206], ["Ga", 0.6667, 0.6667, 0.4206], ["Ga", 0.8333, 1.0, 0.4206], ["Ga", 0.6667, 0.1667, 0.4206], ["Ga", 0.8333, 0.5, 0.4206], ["Ga", 0.0, 0.8333, 0.4206], ["Ga", 1.0, 0.3333, 0.4206], ["N", 0.0, 0.5, 0.4073], ["N", 0.1667, 0.8333, 0.4073], ["N", 0.0, 0.0, 0.4073], ["N", 0.1667, 0.3333, 0.4073], ["N", 0.3333, 0.6667, 0.4073], ["N", 0.3333, 0.1667, 0.4073], ["N", 0.5, 0.5, 0.4073], ["N", 0.6667, 0.8333, 0.4073], ["N", 0.5, 0.0, 0.4073], ["N", 0.6667, 0.3333, 0.4073], ["N", 0.8333, 0.6667, 0.4073], ["N", 0.8333, 0.1667, 0.4073], ["Ga", 0.0, 0.5, 0.3667], ["Ga", 0.1667, 0.8333, 0.3667], ["Ga", 0.0, 0.0, 0.3667], ["Ga", 0.1667, 0.3333, 0.3667], ["Ga", 0.3333, 0.6667, 0.3667], ["Ga", 0.3333, 0.1667, 0.3667], ["Ga", 0.5, 0.5, 0.3667], ["Ga", 0.6667, 0.8333, 0.3667], ["Ga", 0.5, 0.0, 0.3667], ["Ga", 0.6667, 0.3333, 0.3667], ["Ga", 0.8333, 0.6667, 0.3667], ["Ga", 0.8333, 0.1667, 0.3667], ["N", 0.1667, 0.6667, 0.3534], ["N", 0.3333, 1.0, 0.3534], ["N", 0.1667, 0.1667, 0.3534], ["N", 0.3333, 0.5, 0.3534], ["N", 0.5, 0.8333, 0.3534], ["N", 0.5, 0.3333, 0.3534], ["N", 0.6667, 0.6667, 0.3534], ["N", 0.8333, 1.0, 0.3534], ["N", 0.6667, 0.1667, 0.3534], ["N", 0.8333, 0.5, 0.3534], ["N", 0.0, 0.8333, 0.3534], ["N", 1.0, 0.3333, 0.3534], ["H", 0.3333, 1.0, 0.3322], ["H", 0.1667, 0.1667, 0.3322], ["H", 0.3333, 0.5, 0.3322], ["H", 0.5, 0.8333, 0.3322], ["H", 0.6667, 0.6667, 0.3322], ["H", 0.6667, 0.1667, 0.3322], ["H", 0.8333, 0.5, 0.3322], ["H", 0.0, 0.8333, 0.3322], ["H", 1.0, 0.3333, 0.3322], ["Ga", 0.9982, 0.4942, 0.9966], ["Ga", 0.1615, 0.8325, 0.9994], ["Ga", 0.0012, 0.0112, 0.0007], ["Ga", 0.1734, 0.334, 0.9998], ["Ga", 0.3322, 0.6668, 0.0069], ["Ga", 0.3394, 0.1673, 0.0018], ["Ga", 0.5054, 0.5057, 0.9984], ["Ga", 0.6666, 0.8349, 0.9985], ["Ga", 0.4964, 0.9983, 0.9999], ["Ga", 0.6656, 0.3365, 0.0064], ["Ga", 0.8361, 0.6805, 0.9985], ["Ga", 0.8237, 0.1583, 0.0001], ["N", 0.1613, 0.6619, 0.0127], ["N", 0.331, 0.995, 0.0139], ["N", 0.1749, 0.1716, 0.0144], ["N", 0.3375, 0.5023, 0.0138], ["N", 0.5001, 0.8337, 0.0139], ["N", 0.5025, 0.3408, 0.0148], ["N", 0.6675, 0.6708, 0.013], ["N", 0.8273, 0.9978, 0.0144], ["N", 0.6618, 0.1669, 0.0139], ["N", 0.8361, 0.5063, 0.0113], ["N", 0.0012, 0.8414, 0.0136], ["N", 0.9977, 0.3282, 0.0115], ["Ga", 0.1643, 0.6662, 0.0541], ["Ga", 0.3329, 0.999, 0.054], ["Ga", 0.1673, 0.1669, 0.0542], ["Ga", 0.3341, 0.4984, 0.0545], ["Ga", 0.5023, 0.8348, 0.0546], ["Ga", 0.4991, 0.3345, 0.055], ["Ga", 0.6669, 0.6675, 0.0533], ["Ga", 0.8327, 0.9992, 0.0541], ["Ga", 0.6663, 0.1655, 0.0547], ["Ga", 0.8357, 0.5031, 0.0536], ["Ga", 0.0002, 0.8349, 0.0537], ["Ga", 0.9998, 0.3325, 0.0528], ["N", 0.0, 0.5, 0.0672], ["N", 0.1667, 0.8333, 0.0672], ["N", 0.0, 0.0, 0.0672], ["N", 0.1667, 0.3333, 0.0672], ["N", 0.3333, 0.6667, 0.0672], ["N", 0.3333, 0.1667, 0.0672], ["N", 0.5, 0.5, 0.0672], ["N", 0.6667, 0.8333, 0.0672], ["N", 0.5, 0.0, 0.0672], ["N", 0.6667, 0.3333, 0.0672], ["N", 0.8333, 0.6667, 0.0672], ["N", 0.8333, 0.1667, 0.0672], ["Ga", 0.0, 0.5, 0.1078], ["Ga", 0.1667, 0.8333, 0.1078], ["Ga", 0.0, 0.0, 0.1078], ["Ga", 0.1667, 0.3333, 0.1078], ["Ga", 0.3333, 0.6667, 0.1078], ["Ga", 0.3333, 0.1667, 0.1078], ["Ga", 0.5, 0.5, 0.1078], ["Ga", 0.6667, 0.8333, 0.1078], ["Ga", 0.5, 0.0, 0.1078], ["Ga", 0.6667, 0.3333, 0.1078], ["Ga", 0.8333, 0.6667, 0.1078], ["Ga", 0.8333, 0.1667, 0.1078], ["N", 0.1667, 0.6667, 0.1211], ["N", 0.3333, 1.0, 0.1211], ["N", 0.1667, 0.1667, 0.1211], ["N", 0.3333, 0.5, 0.1211], ["N", 0.5, 0.8333, 0.1211], ["N", 0.5, 0.3333, 0.1211], ["N", 0.6667, 0.6667, 0.1211], ["N", 0.8333, 1.0, 0.1211], ["N", 0.6667, 0.1667, 0.1211], ["N", 0.8333, 0.5, 0.1211], ["N", 0.0, 0.8333, 0.1211], ["N", 1.0, 0.3333, 0.1211], ["Ga", 0.1667, 0.6667, 0.1617], ["Ga", 0.3333, 1.0, 0.1617], ["Ga", 0.1667, 0.1667, 0.1617], ["Ga", 0.3333, 0.5, 0.1617], ["Ga", 0.5, 0.8333, 0.1617], ["Ga", 0.5, 0.3333, 0.1617], ["Ga", 0.6667, 0.6667, 0.1617], ["Ga", 0.8333, 1.0, 0.1617], ["Ga", 0.6667, 0.1667, 0.1617], ["Ga", 0.8333, 0.5, 0.1617], ["Ga", 0.0, 0.8333, 0.1617], ["Ga", 1.0, 0.3333, 0.1617], ["N", 0.0, 0.5, 0.175], ["N", 0.1667, 0.8333, 0.175], ["N", 0.0, 0.0, 0.175], ["N", 0.1667, 0.3333, 0.175], ["N", 0.3333, 0.6667, 0.175], ["N", 0.3333, 0.1667, 0.175], ["N", 0.5, 0.5, 0.175], ["N", 0.6667, 0.8333, 0.175], ["N", 0.5, 0.0, 0.175], ["N", 0.6667, 0.3333, 0.175], ["N", 0.8333, 0.6667, 0.175], ["N", 0.8333, 0.1667, 0.175], ["Ga", 0.0, 0.5, 0.2156], ["Ga", 0.1667, 0.8333, 0.2156], ["Ga", 0.0, 0.0, 0.2156], ["Ga", 0.1667, 0.3333, 0.2156], ["Ga", 0.3333, 0.6667, 0.2156], ["Ga", 0.3333, 0.1667, 0.2156], ["Ga", 0.5, 0.5, 0.2156], ["Ga", 0.6667, 0.8333, 0.2156], ["Ga", 0.5, 0.0, 0.2156], ["Ga", 0.6667, 0.3333, 0.2156], ["Ga", 0.8333, 0.6667, 0.2156], ["Ga", 0.8333, 0.1667, 0.2156], ["N", 0.1667, 0.6667, 0.2289], ["N", 0.3333, 1.0, 0.2289], ["N", 0.1667, 0.1667, 0.2289], ["N", 0.3333, 0.5, 0.2289], ["N", 0.5, 0.8333, 0.2289], ["N", 0.5, 0.3333, 0.2289], ["N", 0.6667, 0.6667, 0.2289], ["N", 0.8333, 1.0, 0.2289], ["N", 0.6667, 0.1667, 0.2289], ["N", 0.8333, 0.5, 0.2289], ["N", 0.0, 0.8333, 0.2289], ["N", 1.0, 0.3333, 0.2289], ["H", 0.3333, 1.0, 0.2501], ["H", 0.1667, 0.1667, 0.2501], ["H", 0.3333, 0.5, 0.2501], ["H", 0.5, 0.8333, 0.2501], ["H", 0.6667, 0.6667, 0.2501], ["H", 0.6667, 0.1667, 0.2501], ["H", 0.8333, 0.5, 0.2501], ["H", 0.0, 0.8333, 0.2501], ["H", 1.0, 0.3333, 0.2501], ["O", 0.149, 0.8206, 0.962], ["Y", 0.0707, 0.0348, 0.824], ["Y", 0.551, 0.5961, 0.768], ["O", 0.7819, 0.1426, 0.9624], ["Y", 0.8638, 0.5971, 0.8124], ["O", 0.9033, 0.3268, 0.6646], ["Y", 0.9552, 0.6373, 0.9361], ["O", 0.1219, 0.5389, 0.7204], ["O", 0.0404, 0.0373, 0.622], ["O", 0.0447, 0.5457, 0.8099], ["O", 0.0973, 0.0343, 0.8681], ["O", 0.5773, 0.2027, 0.6816], ["O", 0.6446, 0.9836, 0.9086], ["Al", 0.9843, 0.3356, 0.6322], ["Y", 0.3336, 0.9935, 0.9394], ["O", 0.8604, 0.9126, 0.8436], ["O", 0.3395, 0.1359, 0.6203], ["O", 0.5529, 0.7771, 0.7865], ["Y", 0.118, 0.5905, 0.7642], ["O", 0.9258, 0.9645, 0.7845], ["O", 0.0443, 0.8006, 0.8295], ["Y", 0.8875, 0.6943, 0.7074], ["O", 0.4874, 0.1205, 0.7733], ["Y", 0.4914, 0.2609, 0.8095], ["O", 0.83, 0.855, 0.9039], ["O", 0.4572, 0.4736, 0.6227], ["O", 0.311, 0.2689, 0.6826], ["O", 0.7797, 0.5886, 0.8513], ["O", 0.0617, 0.8024, 0.9074], ["Y", 0.8351, 0.031, 0.8794], ["O", 0.1592, 0.1339, 0.7515], ["O", 0.2753, 0.0888, 0.8094], ["Y", 0.2747, 0.464, 0.8106], ["O", 0.6266, 0.9235, 0.8509], ["O", 0.5448, 0.6352, 0.8923], ["O", 0.3683, 0.8993, 0.861], ["O", 0.9474, 0.3554, 0.7608], ["Y", 0.3367, 0.5802, 0.7168], ["O", 0.6615, 0.0651, 0.7349], ["Al", 0.6479, 0.9892, 0.9451], ["O", 0.3945, 0.1813, 0.9661], ["O", 0.0088, 0.5023, 0.6213], ["Al", 0.3362, 0.9811, 0.6316], ["O", 0.9939, 0.6357, 0.6768], ["O", 0.7722, 0.1136, 0.7923], ["O", 0.0769, 0.2568, 0.8111], ["O", 0.3913, 0.343, 0.8955], ["O", 0.0079, 0.7766, 0.7523], ["O", 0.3227, 0.9086, 0.6647], ["Y", 0.7648, 0.9659, 0.7109], ["O", 0.6852, 0.8286, 0.622], ["Y", 0.1887, 0.6844, 0.6519], ["Y", 0.2284, 0.7734, 0.8274], ["Y", 0.4611, 0.7542, 0.8717], ["O", 0.2021, 0.3633, 0.9622], ["Y", 0.0131, 0.9744, 0.9292], ["O", 0.2843, 0.5379, 0.7688], ["Y", 0.8804, 0.8689, 0.6427], ["O", 0.85, 0.7207, 0.9613], ["O", 0.1843, 0.8341, 0.619], ["O", 0.3134, 0.6275, 0.8401], ["O", 0.5178, 0.5096, 0.9609], ["O", 0.2295, 0.1017, 0.9232], ["Y", 0.9297, 0.3628, 0.7097], ["O", 0.4623, 0.1005, 0.905], ["O", 0.707, 0.5629, 0.679], ["O", 0.4972, 0.9728, 0.9623], ["Y", 0.2787, 0.2729, 0.6391], ["Y", 0.4597, 0.9894, 0.7], ["O", 0.9878, 0.1533, 0.9114], ["Y", 0.8224, 0.5095, 0.6465], ["Y", 0.5542, 0.3758, 0.7006], ["Y", 0.1524, 0.0977, 0.7078], ["O", 0.4843, 0.5, 0.7274], ["O", 0.8505, 0.6828, 0.6211], ["Y", 0.5801, 0.0899, 0.8709], ["O", 0.0016, 0.0782, 0.9664], ["O", 0.685, 0.3263, 0.6222], ["Y", 0.6742, 0.1412, 0.6473], ["O", 0.3377, 0.681, 0.6193], ["O", 0.9606, 0.1664, 0.7182], ["Y", 0.8923, 0.3021, 0.8192], ["O", 0.7321, 0.3626, 0.8021], ["O", 0.6446, 0.9657, 0.6763], ["O", 0.4558, 0.4384, 0.8022], ["O", 0.4984, 0.0075, 0.6191], ["Y", 0.7127, 0.2548, 0.7609], ["O", 0.6581, 0.8462, 0.9604], ["O", 0.5205, 0.2509, 0.8539], ["Y", 0.7271, 0.9136, 0.8119], ["Y", 0.6017, 0.472, 0.8787], ["Y", 0.9343, 0.7902, 0.8711], ["Y", 0.9973, 0.1802, 0.7653], ["Y", 0.4901, 0.6686, 0.6425], ["O", 0.2742, 0.8157, 0.7821], ["Y", 0.3497, 0.3191, 0.939], ["O", 0.9849, 0.4733, 0.9587], ["O", 0.7524, 0.5539, 0.9126], ["O", 0.9434, 0.9076, 0.688], ["Y", 0.314, 0.1351, 0.8801], ["Y", 0.9922, 0.2689, 0.9452], ["O", 0.4308, 0.7993, 0.727], ["Al", 0.8767, 0.8121, 0.7644], ["O", 0.7566, 0.4105, 0.7258], ["O", 0.7667, 0.791, 0.7359], ["O", 0.2977, 0.0235, 0.7212], ["O", 0.1412, 0.3432, 0.6217], ["Y", 0.6672, 0.685, 0.9313], ["O", 0.7598, 0.6783, 0.7869], ["O", 0.8146, 0.2093, 0.8589], ["Y", 0.2447, 0.9985, 0.7655], ["O", 0.8487, 0.1794, 0.6185], ["O", 0.3311, 0.617, 0.6734], ["Y", 0.4952, 0.9102, 0.7654]]}, "structure_after_r2scan": {"lattice_angstrom": [[9.567, 5.524, 0.0], [-9.567, 5.524, 0.0], [0.0, 0.0, 48.184]], "sites_fractional": [["Ga", 0.0016, 0.503, 0.5818], ["Ga", 0.1636, 0.8309, 0.5811], ["Ga", 0.0077, 0.007, 0.5829], ["Ga", 0.1645, 0.3367, 0.5823], ["Ga", 0.3342, 0.6704, 0.5818], ["Ga", 0.3362, 0.1626, 0.5818], ["Ga", 0.4994, 0.5017, 0.5845], ["Ga", 0.6737, 0.8353, 0.5825], ["Ga", 0.5018, 0.9985, 0.5808], ["Ga", 0.6679, 0.3294, 0.5843], ["Ga", 0.8337, 0.6659, 0.582], ["Ga", 0.8338, 0.1646, 0.5802], ["N", 0.1664, 0.6663, 0.5681], ["N", 0.3333, 0.9977, 0.568], ["N", 0.1737, 0.1738, 0.5694], ["N", 0.3333, 0.5012, 0.5696], ["N", 0.5056, 0.8339, 0.5687], ["N", 0.5021, 0.3348, 0.5707], ["N", 0.6654, 0.664, 0.5694], ["N", 0.8384, 0.0005, 0.5684], ["N", 0.6671, 0.1659, 0.5682], ["N", 0.833, 0.4984, 0.5694], ["N", 0.9994, 0.8353, 0.5688], ["N", 0.0004, 0.3355, 0.5684], ["Ga", 0.1666, 0.6665, 0.5281], ["Ga", 0.3333, 0.9998, 0.528], ["Ga", 0.1676, 0.1678, 0.5287], ["Ga", 0.3336, 0.5, 0.529], ["Ga", 0.5012, 0.8335, 0.5285], ["Ga", 0.5009, 0.3342, 0.5295], ["Ga", 0.666, 0.6659, 0.5289], ["Ga", 0.8339, 0.9995, 0.5284], ["Ga", 0.6666, 0.1672, 0.5283], ["Ga", 0.833, 0.4995, 0.5289], ["Ga", 0.9996, 0.8337, 0.5286], ["Ga", 0.0005, 0.3341, 0.5282], ["N", 0.0, 0.5, 0.5151], ["N", 0.1667, 0.8333, 0.5151], ["N", 0.0, 0.0, 0.5151], ["N", 0.1667, 0.3333, 0.5151], ["N", 0.3333, 0.6667, 0.5151], ["N", 0.3333, 0.1667, 0.5151], ["N", 0.5, 0.5, 0.5151], ["N", 0.6667, 0.8333, 0.5151], ["N", 0.5, 0.0, 0.5151], ["N", 0.6667, 0.3333, 0.5151], ["N", 0.8333, 0.6667, 0.5151], ["N", 0.8333, 0.1667, 0.5151], ["Ga", 0.0, 0.5, 0.4745], ["Ga", 0.1667, 0.8333, 0.4745], ["Ga", 0.0, 0.0, 0.4745], ["Ga", 0.1667, 0.3333, 0.4745], ["Ga", 0.3333, 0.6667, 0.4745], ["Ga", 0.3333, 0.1667, 0.4745], ["Ga", 0.5, 0.5, 0.4745], ["Ga", 0.6667, 0.8333, 0.4745], ["Ga", 0.5, 0.0, 0.4745], ["Ga", 0.6667, 0.3333, 0.4745], ["Ga", 0.8333, 0.6667, 0.4745], ["Ga", 0.8333, 0.1667, 0.4745], ["N", 0.1667, 0.6667, 0.4612], ["N", 0.3333, 1.0, 0.4612], ["N", 0.1667, 0.1667, 0.4612], ["N", 0.3333, 0.5, 0.4612], ["N", 0.5, 0.8333, 0.4612], ["N", 0.5, 0.3333, 0.4612], ["N", 0.6667, 0.6667, 0.4612], ["N", 0.8333, 1.0, 0.4612], ["N", 0.6667, 0.1667, 0.4612], ["N", 0.8333, 0.5, 0.4612], ["N", 0.0, 0.8333, 0.4612], ["N", 1.0, 0.3333, 0.4612], ["Ga", 0.1667, 0.6667, 0.4206], ["Ga", 0.3333, 1.0, 0.4206], ["Ga", 0.1667, 0.1667, 0.4206], ["Ga", 0.3333, 0.5, 0.4206], ["Ga", 0.5, 0.8333, 0.4206], ["Ga", 0.5, 0.3333, 0.4206], ["Ga", 0.6667, 0.6667, 0.4206], ["Ga", 0.8333, 1.0, 0.4206], ["Ga", 0.6667, 0.1667, 0.4206], ["Ga", 0.8333, 0.5, 0.4206], ["Ga", 0.0, 0.8333, 0.4206], ["Ga", 1.0, 0.3333, 0.4206], ["N", 0.0, 0.5, 0.4073], ["N", 0.1667, 0.8333, 0.4073], ["N", 0.0, 0.0, 0.4073], ["N", 0.1667, 0.3333, 0.4073], ["N", 0.3333, 0.6667, 0.4073], ["N", 0.3333, 0.1667, 0.4073], ["N", 0.5, 0.5, 0.4073], ["N", 0.6667, 0.8333, 0.4073], ["N", 0.5, 0.0, 0.4073], ["N", 0.6667, 0.3333, 0.4073], ["N", 0.8333, 0.6667, 0.4073], ["N", 0.8333, 0.1667, 0.4073], ["Ga", 0.0, 0.5, 0.3667], ["Ga", 0.1667, 0.8333, 0.3667], ["Ga", 0.0, 0.0, 0.3667], ["Ga", 0.1667, 0.3333, 0.3667], ["Ga", 0.3333, 0.6667, 0.3667], ["Ga", 0.3333, 0.1667, 0.3667], ["Ga", 0.5, 0.5, 0.3667], ["Ga", 0.6667, 0.8333, 0.3667], ["Ga", 0.5, 0.0, 0.3667], ["Ga", 0.6667, 0.3333, 0.3667], ["Ga", 0.8333, 0.6667, 0.3667], ["Ga", 0.8333, 0.1667, 0.3667], ["N", 0.1667, 0.6667, 0.3534], ["N", 0.3333, 1.0, 0.3534], ["N", 0.1667, 0.1667, 0.3534], ["N", 0.3333, 0.5, 0.3534], ["N", 0.5, 0.8333, 0.3534], ["N", 0.5, 0.3333, 0.3534], ["N", 0.6667, 0.6667, 0.3534], ["N", 0.8333, 1.0, 0.3534], ["N", 0.6667, 0.1667, 0.3534], ["N", 0.8333, 0.5, 0.3534], ["N", 0.0, 0.8333, 0.3534], ["N", 1.0, 0.3333, 0.3534], ["H", 0.3333, 1.0, 0.3322], ["H", 0.1667, 0.1667, 0.3322], ["H", 0.3333, 0.5, 0.3322], ["H", 0.5, 0.8333, 0.3322], ["H", 0.6667, 0.6667, 0.3322], ["H", 0.6667, 0.1667, 0.3322], ["H", 0.8333, 0.5, 0.3322], ["H", 0.0, 0.8333, 0.3322], ["H", 1.0, 0.3333, 0.3322], ["Ga", 0.9977, 0.4922, 0.9964], ["Ga", 0.1597, 0.8297, 0.9994], ["Ga", 0.0001, 0.0098, 0.0004], ["Ga", 0.1724, 0.3333, 0.9995], ["Ga", 0.332, 0.6664, 0.0066], ["Ga", 0.339, 0.166, 0.0016], ["Ga", 0.5044, 0.5044, 0.9981], ["Ga", 0.6661, 0.8333, 0.9982], ["Ga", 0.4955, 0.9966, 0.9996], ["Ga", 0.6643, 0.3351, 0.0057], ["Ga", 0.8351, 0.6794, 0.9981], ["Ga", 0.8219, 0.1568, 0.0002], ["N", 0.1606, 0.6601, 0.0127], ["N", 0.3302, 0.9935, 0.0137], ["N", 0.174, 0.1706, 0.0141], ["N", 0.3367, 0.5016, 0.0135], ["N", 0.5002, 0.833, 0.0138], ["N", 0.5017, 0.3397, 0.0147], ["N", 0.6668, 0.6696, 0.0128], ["N", 0.8267, 0.9967, 0.0143], ["N", 0.6606, 0.1659, 0.0138], ["N", 0.8355, 0.5051, 0.0111], ["N", 0.0001, 0.8402, 0.0134], ["N", 0.9966, 0.3265, 0.0116], ["Ga", 0.1642, 0.666, 0.054], ["Ga", 0.3326, 0.9987, 0.0538], ["Ga", 0.1673, 0.1668, 0.0539], ["Ga", 0.334, 0.4984, 0.0543], ["Ga", 0.5022, 0.8347, 0.0544], ["Ga", 0.499, 0.3345, 0.0547], ["Ga", 0.6669, 0.6674, 0.0531], ["Ga", 0.8324, 0.9989, 0.054], ["Ga", 0.6659, 0.1655, 0.0545], ["Ga", 0.8354, 0.5029, 0.0533], ["Ga", 0.9999, 0.8348, 0.0535], ["Ga", 0.9997, 0.3323, 0.0527], ["N", 0.0, 0.5, 0.0672], ["N", 0.1667, 0.8333, 0.0672], ["N", 0.0, 0.0, 0.0672], ["N", 0.1667, 0.3333, 0.0672], ["N", 0.3333, 0.6667, 0.0672], ["N", 0.3333, 0.1667, 0.0672], ["N", 0.5, 0.5, 0.0672], ["N", 0.6667, 0.8333, 0.0672], ["N", 0.5, 0.0, 0.0672], ["N", 0.6667, 0.3333, 0.0672], ["N", 0.8333, 0.6667, 0.0672], ["N", 0.8333, 0.1667, 0.0672], ["Ga", 0.0, 0.5, 0.1078], ["Ga", 0.1667, 0.8333, 0.1078], ["Ga", 0.0, 0.0, 0.1078], ["Ga", 0.1667, 0.3333, 0.1078], ["Ga", 0.3333, 0.6667, 0.1078], ["Ga", 0.3333, 0.1667, 0.1078], ["Ga", 0.5, 0.5, 0.1078], ["Ga", 0.6667, 0.8333, 0.1078], ["Ga", 0.5, 0.0, 0.1078], ["Ga", 0.6667, 0.3333, 0.1078], ["Ga", 0.8333, 0.6667, 0.1078], ["Ga", 0.8333, 0.1667, 0.1078], ["N", 0.1667, 0.6667, 0.1211], ["N", 0.3333, 1.0, 0.1211], ["N", 0.1667, 0.1667, 0.1211], ["N", 0.3333, 0.5, 0.1211], ["N", 0.5, 0.8333, 0.1211], ["N", 0.5, 0.3333, 0.1211], ["N", 0.6667, 0.6667, 0.1211], ["N", 0.8333, 1.0, 0.1211], ["N", 0.6667, 0.1667, 0.1211], ["N", 0.8333, 0.5, 0.1211], ["N", 0.0, 0.8333, 0.1211], ["N", 1.0, 0.3333, 0.1211], ["Ga", 0.1667, 0.6667, 0.1617], ["Ga", 0.3333, 1.0, 0.1617], ["Ga", 0.1667, 0.1667, 0.1617], ["Ga", 0.3333, 0.5, 0.1617], ["Ga", 0.5, 0.8333, 0.1617], ["Ga", 0.5, 0.3333, 0.1617], ["Ga", 0.6667, 0.6667, 0.1617], ["Ga", 0.8333, 1.0, 0.1617], ["Ga", 0.6667, 0.1667, 0.1617], ["Ga", 0.8333, 0.5, 0.1617], ["Ga", 0.0, 0.8333, 0.1617], ["Ga", 1.0, 0.3333, 0.1617], ["N", 0.0, 0.5, 0.175], ["N", 0.1667, 0.8333, 0.175], ["N", 0.0, 0.0, 0.175], ["N", 0.1667, 0.3333, 0.175], ["N", 0.3333, 0.6667, 0.175], ["N", 0.3333, 0.1667, 0.175], ["N", 0.5, 0.5, 0.175], ["N", 0.6667, 0.8333, 0.175], ["N", 0.5, 0.0, 0.175], ["N", 0.6667, 0.3333, 0.175], ["N", 0.8333, 0.6667, 0.175], ["N", 0.8333, 0.1667, 0.175], ["Ga", 0.0, 0.5, 0.2156], ["Ga", 0.1667, 0.8333, 0.2156], ["Ga", 0.0, 0.0, 0.2156], ["Ga", 0.1667, 0.3333, 0.2156], ["Ga", 0.3333, 0.6667, 0.2156], ["Ga", 0.3333, 0.1667, 0.2156], ["Ga", 0.5, 0.5, 0.2156], ["Ga", 0.6667, 0.8333, 0.2156], ["Ga", 0.5, 0.0, 0.2156], ["Ga", 0.6667, 0.3333, 0.2156], ["Ga", 0.8333, 0.6667, 0.2156], ["Ga", 0.8333, 0.1667, 0.2156], ["N", 0.1667, 0.6667, 0.2289], ["N", 0.3333, 1.0, 0.2289], ["N", 0.1667, 0.1667, 0.2289], ["N", 0.3333, 0.5, 0.2289], ["N", 0.5, 0.8333, 0.2289], ["N", 0.5, 0.3333, 0.2289], ["N", 0.6667, 0.6667, 0.2289], ["N", 0.8333, 1.0, 0.2289], ["N", 0.6667, 0.1667, 0.2289], ["N", 0.8333, 0.5, 0.2289], ["N", 0.0, 0.8333, 0.2289], ["N", 1.0, 0.3333, 0.2289], ["H", 0.3333, 1.0, 0.2501], ["H", 0.1667, 0.1667, 0.2501], ["H", 0.3333, 0.5, 0.2501], ["H", 0.5, 0.8333, 0.2501], ["H", 0.6667, 0.6667, 0.2501], ["H", 0.6667, 0.1667, 0.2501], ["H", 0.8333, 0.5, 0.2501], ["H", 0.0, 0.8333, 0.2501], ["H", 1.0, 0.3333, 0.2501], ["O", 0.145, 0.8118, 0.9621], ["Y", 0.0611, 0.0162, 0.8229], ["Y", 0.5468, 0.5781, 0.7671], ["O", 0.7787, 0.1379, 0.9625], ["Y", 0.8507, 0.5751, 0.8123], ["O", 0.899, 0.3206, 0.6643], ["Y", 0.9505, 0.6299, 0.9361], ["O", 0.1044, 0.5143, 0.7189], ["O", 0.0303, 0.0244, 0.6204], ["O", 0.0319, 0.5259, 0.8085], ["O", 0.0902, 0.0198, 0.8671], ["O", 0.5741, 0.1862, 0.6813], ["O", 0.6455, 0.9836, 0.9087], ["Al", 0.9831, 0.3299, 0.6323], ["Y", 0.3268, 0.9859, 0.9398], ["O", 0.8523, 0.8982, 0.8431], ["O", 0.3353, 0.1402, 0.6211], ["O", 0.5476, 0.7584, 0.7855], ["Y", 0.1054, 0.5681, 0.7627], ["O", 0.9144, 0.9462, 0.7839], ["O", 0.0323, 0.7807, 0.8285], ["Y", 0.8828, 0.6908, 0.7062], ["O", 0.4764, 0.0949, 0.7733], ["Y", 0.48, 0.2393, 0.8091], ["O", 0.8236, 0.8446, 0.9032], ["O", 0.4712, 0.4992, 0.6232], ["O", 0.3093, 0.2626, 0.6831], ["O", 0.7688, 0.5748, 0.851], ["O", 0.0551, 0.7936, 0.9072], ["Y", 0.8258, 0.0185, 0.8789], ["O", 0.1519, 0.1208, 0.75], ["O", 0.264, 0.0719, 0.8076], ["Y", 0.2637, 0.4408, 0.8082], ["O", 0.6159, 0.9008, 0.8509], ["O", 0.5407, 0.6199, 0.8915], ["O", 0.3588, 0.869, 0.8587], ["O", 0.9359, 0.3334, 0.7603], ["Y", 0.3223, 0.5578, 0.7157], ["O", 0.647, 0.0415, 0.733], ["Al", 0.6451, 0.9847, 0.9451], ["O", 0.395, 0.1789, 0.9659], ["O", 0.0071, 0.4964, 0.6211], ["Al", 0.3309, 0.982, 0.6315], ["O", 0.9916, 0.6485, 0.6739], ["O", 0.761, 0.0949, 0.7913], ["O", 0.0658, 0.2365, 0.8095], ["O", 0.3886, 0.3317, 0.8959], ["O", 0.0066, 0.779, 0.7485], ["O", 0.3186, 0.9046, 0.664], ["Y", 0.7567, 0.9467, 0.7089], ["O", 0.6944, 0.8341, 0.6207], ["Y", 0.1827, 0.681, 0.6515], ["Y", 0.2133, 0.7482, 0.8257], ["Y", 0.4467, 0.7253, 0.869], ["O", 0.198, 0.3584, 0.9619], ["Y", 0.0057, 0.9648, 0.9287], ["O", 0.2699, 0.5151, 0.7667], ["Y", 0.8826, 0.8566, 0.6416], ["O", 0.847, 0.7173, 0.9607], ["O", 0.1792, 0.8349, 0.6187], ["O", 0.3017, 0.602, 0.8376], ["O", 0.5136, 0.5044, 0.9606], ["O", 0.2227, 0.0942, 0.9236], ["Y", 0.911, 0.3343, 0.71], ["O", 0.4404, 0.0703, 0.9033], ["O", 0.701, 0.5411, 0.6802], ["O", 0.4938, 0.9681, 0.9621], ["Y", 0.3027, 0.3002, 0.6402], ["Y", 0.4513, 0.9736, 0.6999], ["O", 0.9809, 0.1449, 0.9108], ["Y", 0.8164, 0.4987, 0.6469], ["Y", 0.548, 0.3569, 0.7019], ["Y", 0.1467, 0.0851, 0.7065], ["O", 0.4756, 0.4837, 0.7269], ["O", 0.8424, 0.6665, 0.6201], ["Y", 0.5642, 0.0642, 0.87], ["O", 0.9989, 0.072, 0.9658], ["O", 0.6801, 0.3174, 0.6219], ["Y", 0.6695, 0.1313, 0.6467], ["O", 0.3394, 0.691, 0.6192], ["O", 0.9487, 0.1483, 0.7171], ["Y", 0.8825, 0.2835, 0.8179], ["O", 0.72, 0.3411, 0.8018], ["O", 0.6254, 0.9311, 0.6736], ["O", 0.446, 0.4179, 0.8008], ["O", 0.4922, 0.0051, 0.6188], ["Y", 0.6989, 0.2281, 0.761], ["O", 0.6551, 0.8407, 0.96], ["O", 0.5067, 0.23, 0.8538], ["Y", 0.7177, 0.8997, 0.8116], ["Y", 0.5983, 0.4564, 0.8791], ["Y", 0.9263, 0.778, 0.8704], ["Y", 0.9879, 0.1604, 0.7643], ["Y", 0.4985, 0.7032, 0.6441], ["O", 0.2595, 0.7926, 0.7807], ["Y", 0.345, 0.3123, 0.9391], ["O", 0.9835, 0.4684, 0.9585], ["O", 0.7477, 0.5434, 0.9129], ["O", 0.9311, 0.8987, 0.6871], ["Y", 0.3036, 0.1236, 0.8804], ["Y", 0.9875, 0.2601, 0.9448], ["O", 0.4099, 0.7764, 0.7262], ["Al", 0.8695, 0.7987, 0.7629], ["O", 0.7399, 0.3802, 0.7264], ["O", 0.7582, 0.7787, 0.7347], ["O", 0.2961, 0.0174, 0.7202], ["O", 0.1411, 0.3367, 0.6221], ["Y", 0.662, 0.677, 0.9305], ["O", 0.7583, 0.654, 0.7836], ["O", 0.7981, 0.1869, 0.8568], ["Y", 0.235, 0.9815, 0.7639], ["O", 0.8457, 0.1773, 0.618], ["O", 0.3219, 0.6061, 0.6726], ["Y", 0.4805, 0.8848, 0.7644]]}, "definitions": "The barrier for holes is the channel's valence edge less the insulator's, and that for electrons is the insulator's conduction edge less the channel's. By our own rule, the glass's valence edge passes over one filled level for every 20 anions, which in oxides usually puts it 0.2 to 0.7 eV under the highest, and with nitrogen can put it further. Its conduction edge passes over up to as many empty levels that are spread over fewer than ten atoms.", "run_times": ["r²SCAN and HSE06 on the channel's crystal (4 atoms): 11 s on 16 vCPUs (Intel Xeon).", "melt, quench and vibrations of the glass with PET-MAD, 6 runs (100 atoms): 1,407 to 1,757 s each on 4 vCPUs (AMD EPYC).", "r²SCAN relaxation of the glass in the DFT code, 6 runs (100 atoms): 154 to 314 s each on 16 vCPUs (AMD EPYC).", "levels of the glass in the DFT code, once with HSE06 and twice with dielectric-dependent PBE0, 6 runs (100 atoms): 286 to 358 s each on 16 vCPUs (AMD EPYC, Intel Xeon).", "melt and quench of the insulator on the channel with PET-MAD, 10 runs (282 atoms): 1,292 to 1,798 s each on 16 vCPUs (AMD EPYC, Intel Xeon).", "r²SCAN relaxation of the stack in the DFT code, 10 runs (372 atoms): 326 to 646 s each on 16 vCPUs (AMD EPYC, Intel Xeon)."]}